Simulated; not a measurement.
{"formula": "Hg3USe2Cl6", "space_group": "C2/m", "property": "effective masses", "method": {"name": "r²SCAN+rVV10 without spin–orbit coupling or phonons, as the bare bands' conductivity masses, averaged over each edge's carriers at 300 K", "program": "The DFT code and BoltzTraP2 26.3.1", "known_error": "We have no test on magnets or on bands as narrow as its holes', whose masses depend strongly on the functional, and whose real carriers often hop as small polarons."}, "notes": ["A carrier's mass is the harmonic mean over directions.", "The distance to the next band is the least at one k-point, among the states within 0.1 eV of the edge.", "A density-of-states mass is that of one band with both spins which would hold as many carriers.", "The moments are held in their order, which a real crystal may have lost at 300 K. Another order, even of nearly the same energy, can halve or double a heavy mass.", "Values are capped at 50 mₑ. A heavier mass is only rough, and the interpolation's noise can make it far too light.", "In reality an actinide's 5f bands are much changed by spin–orbit coupling and by correlation, which are left out, so the figures for any edge that is made of them are only a rough guide.", "Coordinates of k are in the reciprocal axes of the conventional cell.", "The remaining notes are on the crystal's structure and ground state.", "A partly filled 5f shell has several states in r²SCAN, and a calculation can end in one that is up to 0.1 eV per atom above the lowest, with another gap and another ranking of the magnetic orders.", "The ground state's moments on uranium are the spins alone, without the orbital moments that spin–orbit coupling brings. The real moments on uranium, and their order, may be quite different, or they may vanish.", "r²SCAN puts the filled 5f levels of uranium too high and the empty ones too low, so the real gap may be much wider than r²SCAN's, as it was by 1.5 to 2 eV in our tests of three dioxides.", "With spin–orbit coupling a gap in r²SCAN+rVV10 is usually too narrow, so it needn't be nearer the real one than the gap without.", "r²SCAN+rVV10 can choose the wrong magnetic order, or give one to a crystal that really has none."], "caution": "Some of these results are doubtful; see the notes after them.", "values": {"electron_mass_mₑ": 1.0, "electron_masses_by_direction_mₑ": {"at 2° from the normal to the bc plane": 0.61, "at 2° from c": 1.3, "along b": 1.7}, "electron_density_of_states_mass_mₑ": 1.0, "effective_density_of_conduction_states_at_300_K_per_cm3": 2.5e+19, "conduction_bottom_at": "Γ", "distance_to_the_next_conduction_band_of_its_spin_eV": 0.29, "distance_to_the_conduction_bottom_of_the_other_spin_eV": 0.0, "hole_mass_mₑ": 38, "hole_masses_by_direction_mₑ": {"at 11° from the normal to the ab plane": 29, "along b": 36, "at 11° from a": "over 50"}, "hole_density_of_states_mass_mₑ": 9.2, "effective_density_of_valence_states_at_300_K_per_cm3": 7e+20, "valence_top_at": "zone-boundary point k = (0, 0, 0.5)", "distance_to_the_next_valence_band_of_its_spin_eV": 0.07, "distance_to_the_valence_top_of_the_other_spin_eV": 1.47}, "structure": {"cell": {"a": 15.376, "b": 7.556, "c": 6.51, "beta": 114.54}, "sites": [["Hg", "2a", 0, 0, 0], ["Hg", "4e", 0.25, 0.25, 0], ["U", "2d", 0, 0.5, 0.5], ["Se", "4i", 0.1805, 0, 0.1453], ["Cl", "4i", 0.4047, 0, 0.0506], ["Cl", "8j", 0.1131, 0.2492, 0.4827]], "relaxed_in": "r²SCAN+rVV10", "starting_structure": "a calculated one from the Alexandria database"}, "ground_state": {"method": "r²SCAN+rVV10", "program": "dft", "energy_above_hull_meV_per_atom": 56, "magnetic_order": "ferromagnetic", "kind_of_order_is_decided_in_this_method": false}, "notes_on_the_results": {"notes": ["Holes, whose edge lies at the zone-boundary point k = (0, 0, 0.5): 28.7 mₑ at 11° from the normal to the ab plane, 36.5 along b and 61 at 11° from a, with a harmonic mean of 38.2. Their density-of-states mass, that of one band with both spins which would hold as many carriers as all their valleys do, is 9.16 mₑ. At the edge's own wavevector, the next band of its spin lies 0.17 eV lower. Among the states within 0.1 eV of the edge, that vertical distance falls to about 0.07 eV. The other spin's edge lies about 1.47 eV lower.", "The gap of these bands, 0.82 eV, is well under HSE06's, 2.35, so their edges may be other states than the real ones, or have other shapes.", "The remaining notes are on the crystal's structure and ground state.", "The magnetic order is undecided, since the lowest states are too close to rank with confidence."]}, "run_times": {"this_property": ["r²SCAN+rVV10 single point with band energies, 5 runs (12 atoms, 256 k-points, spin-polarised): from 24 s (bands at 44 k-points) to 2.2 min (bands at 208 k-points) on 16 vCPUs, summing to 6.3 min.", "BoltzTraP2, band interpolation and Boltzmann transport (12 atoms, 7 bands, 433 irreducible k-points): 7 s on 4 vCPUs (AMD EPYC).", "Together these used 1.7 vCPU-hours."]}}